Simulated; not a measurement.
{"formula": "Y2IrPdGa4", "space_group": "Amm2", "property": "orbital make-up of the electronic states", "method": {"name": "r²SCAN, with Löwdin's projections of the states", "program": "our DFT code", "known_error": "In our tests on 61 crystals, our DFT code and VASP agreed within 0.05 eV on a centre and 1 point on a share nine times in ten, but another choice of orbitals often changes a share by 10 to 60% of itself, and typically moves a centre by 0.1 eV, or by 0.3 for an early metal's d and 0.7 for a metal's p."}, "notes": ["Our DFT code projects the states on free atoms' orbitals, made orthogonal by Löwdin's method, and our own script averages over energy, so counts and shares are approximate.", "A shell's centre is the mean energy of the middle 80% of its filled states, over all its element's atoms, and its marks are the means around their 10% and 90% points. Its count includes its share of the bonds, so a formally empty shell has one too.", "Energies are from the Fermi level, and states are counted down to −12 eV, or −17 for Y 4d, Ga 4s and Ga 4p. A shell may have gaps between its marks, so its centre is a mean and needn't be a level. Weight in a distant band can pull a mark far out, and the centre too.", "Densities of states are of both spins, and are converged to about 5%, except beside narrow peaks and in dips. Those at the Fermi level are averaged over about 0.1 eV, so beside a steep edge they take in its tail.", "The rest of the states lies in shells that aren't named, such as most elements' outer s, or in no orbital, as between the atoms. Most metals' empty p shells aren't projected on, so their neighbours' counts and shares take in part of that weight.", "The d shell of Y is wide enough to take in part of the neighbours' states, so its weight in the filled states and at the Fermi level can be too high.", "These states are calculated without spin–orbit coupling, which would split Ir 5d."], "structure": {"cell": {"a": 6.622, "b": 4.336, "c": 10.167}, "sites": [["Y", "2a", 0, 0, 0], ["Y", "2b", 0.5, 0, 0.1666], ["Ir", "2a", 0, 0, 0.2872], ["Pd", "2b", 0.5, 0, 0.8794], ["Ga", "4c", 0.195, 0, 0.7158], ["Ga", "4c", 0.3045, 0, 0.4497]], "relaxed_in": "r²SCAN", "starting_structure": "a calculated one from the Open Quantum Materials Database"}, "values": {"filled_shells": {"Y 4d": {"electrons_per_atom": 2.0, "centre_eV": -2.57, "lower_mark_eV": -6.9, "upper_mark_eV": -0.3}, "Ir 5d": {"electrons_per_atom": 8.0, "centre_eV": -2.59, "lower_mark_eV": -4.4, "upper_mark_eV": -1.0}, "Pd 4d": {"electrons_per_atom": 9.2, "centre_eV": -3.6, "lower_mark_eV": -4.9, "upper_mark_eV": -2.2}, "Ga 4s": {"electrons_per_atom": 1.1, "centre_eV": -6.74, "lower_mark_eV": -9.0, "upper_mark_eV": -2.2}, "Ga 4p": {"electrons_per_atom": 2.2, "centre_eV": -2.97, "lower_mark_eV": -7.1, "upper_mark_eV": -0.5}}, "states_at_the_fermi_level_per_eV_per_atom": 0.48, "mean_states_per_eV_per_atom_in_ranges_from_the_fermi_level": {"−1.5 to 0 eV": 0.56, "−0.3 to 0 eV": 0.6, "0 to 0.3 eV": 0.42, "0 to 1.5 eV": 0.31}, "shares_at_the_fermi_level_percent": {"Ga 4p": 36, "Y 4d": 36, "Ir 5d": 13, "Pd 4d": 5, "Ga 4s": 4, "the rest": 6}, "states_at_the_fermi_level_per_eV_per_atom_of_its_element": {"Y 4d": 0.69, "Ir 5d": 0.51, "Pd 4d": 0.18, "Ga 4s": 0.035, "Ga 4p": 0.35}}, "ground_state": {"method": "r²SCAN", "program": "our DFT code", "energy_above_hull_meV_per_atom": 9, "magnetic_order": "none"}, "notes_on_the_results": {"notes": ["Within 1.5 eV of the Fermi level the density of states, per eV and atom and averaged over about 0.1 eV, is highest (0.67) at −0.30 eV. Within 1.5 eV of the Fermi level it is lowest (0.17) at +0.95 eV."]}, "run_times": {"this_property": ["Our DFT code, r²SCAN single point with density of states (8 atoms, 486 k-points, 2,890-point k-mesh for the density of states): 50 s on 16 vCPUs (AMD EPYC)."]}}